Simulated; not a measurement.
{"formula": "Ti2Co2Pt2ZnAl", "space_group": "P-4m2", "property": "optical response and colour of a metal", "method": {"name": "r²SCAN", "program": "dft", "known_error": "In our tests on 21 metals, its reflectance near 633 nm missed the measured one by 4 percentage points in the median, but by 19 to 28 in copper, TiN and AuAl₂, and in an earlier test by 38 in VN."}, "notes": ["The spectrum is that of independent particles, without local fields or spin–orbit coupling. The free electrons' damping isn't calculated, but taken as 0.1 eV. The transitions between bands are smeared by 0.1 eV, and their lifetimes, which would smooth peaks and dips, are left out.", "A reflectance is a flat surface's at normal incidence, and the colour is that of its mirror reflection in daylight. They and ε are means over polarisations. The film is free-standing and has that mean ε, and the sunlight is AM1.5G. The sphere is far smaller than the wavelength, and a value for a range is a mean over photon energy.", "These are the figures of the magnetic order that is given, and can change much with that order. The plasma energy and colour can be far off if the moments are false.", "The lowest plasmon is taken as the first energy at which ε₁ rises through zero with an ε₂ under 2, or under 5 if that zero is sharp. The strongest peak of energy loss can lie far higher. Over 8 eV ε₁ often grazes zero, so the plasmon can be many eV wide, and another zero could have counted. Its energy hasn't been tested against measurement.", "The remaining notes are on the crystal's structure and ground state.", "r²SCAN can give a metal moments that are too large, or that the real one lacks, and can choose the wrong order."], "structure": {"cell": {"a": 4.277, "c": 6.055}, "sites": [["Ti", "1a", 0, 0, 0], ["Ti", "1c", 0.5, 0.5, 0.5], ["Co", "2g", 0, 0.5, 0.2491], ["Pt", "2g", 0, 0.5, 0.7441], ["Zn", "1b", 0.5, 0.5, 0], ["Al", "1d", 0, 0, 0.5]], "relaxed_in": "r²SCAN", "starting_structure": "a calculated one from the Open Quantum Materials Database"}, "values": {"unscreened_plasma_energy_of_free_electrons_eV": 2.9, "least_unscreened_plasma_energy_over_polarisations_eV": 2.75, "polarisation_of_plasmon_and_onset": "none, as they are those of the mean ε", "lowest_plasmon_eV": 15.49, "interband_onset_eV": null, "reflectance_percent": {"450 nm": 53, "550 nm": 52, "633 nm": 51, "650 nm": 50}, "permittivity_at_633_nm": {"ε1": 17, "ε2": 22}, "interband_ε2": {"0.5 eV": 19, "0.75 eV": 11, "1 eV": 17, "1.25 eV": 20, "1.5 eV": 18, "2 eV": 23, "3 eV": 21, "5 eV": 9.2}, "colour_CIELAB": {"L*": 77, "a*": -1, "b*": -1, "C*": 2}, "sunlight_absorbed_by_an_opaque_piece_percent": 50, "daylight_through_a_10_nm_film_percent": 17, "width_of_hyperbolic_range_eV": 0.0, "absorption_of_a_small_sphere_in_water_um2_per_um3": {"400 to 700 nm": 9.0, "700 to 1350 nm": 3.4}, "mean_interband_ε2_from_800_to_2500_nm": 16}, "ground_state": {"method": "r²SCAN", "program": "dft", "energy_above_hull_meV_per_atom": 0, "magnetic_order": "antiferromagnetic"}, "notes_on_the_results": {"notes": ["The free electrons' plasma energy is 2.90 eV (3.0 across c and 2.8 along c). The mean ε₁ first rises through zero at 0.62 eV, but with an ε₂ of 18 that is too damped to count as a plasmon. The lowest zero that is sharp, or has little loss, is the plasmon at 15.49 eV.", "Up to 8 eV, the mean ε₂ of the transitions between bands has a local peak of 26 at 2.4 eV. It is already over 1 at 0.3 eV, the lowest energy that is looked at, so no onset is given. A clear window, in which it stays under 1 just above the plasmon, is looked for only where the plasmon lies under 5 eV.", "The absorption of a small sphere of it in water has no strong, clear peak between 0.5 and 5 eV, but rises to 48 μm² per μm³ by 5 eV. The sphere's plasmon needs ε₁ near −3.5 and a small ε₂.", "From 2.97 eV to 3.49 eV, ε₁ is negative for one polarisation and positive for another, and that is the widest of several such stretches. But to count as hyperbolic it has to be larger in size than ε₂ in both, and no such range is 0.05 eV wide. Within that stretch it comes nearest at 3.02 eV, where ε is 1.4 + 20i across c and −1.6 + 23i along c."]}, "run_times": {"this_property": ["r²SCAN single point with independent-particle optics (8 atoms, 768 k-points, 384-point k-mesh for the optics, 120 bands, k·p interpolation between the k-points, spin-polarised): 99 s on 16 vCPUs (AMD EPYC)."]}}